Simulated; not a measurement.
{"formula": "FeRhIr2", "space_group": "Pmm2", "property": "plasma frequency and Fermi velocity", "method": {"name": "r²SCAN", "program": "The DFT code and BoltzTraP2 26.3.1", "known_error": "In our tests on 28 metals, its plasma frequencies missed the measured ones by 13% in the median and were mostly too high, most of all in the magnets Fe and FeSn, at 1.7 and 2.6 times the measured."}, "notes": ["BoltzTraP2 interpolated the bands from 5598 irreducible k-points. The sums over the Fermi surface are at 300 K, without spin–orbit coupling. The plasma frequency is Drude's, unscreened. All electrons are taken to have one mean free path λ, which isn't calculated. Correlations that make electrons heavier are left out.", "These are the figures of the magnetic order that is given, and can change much with that order.", "The remaining notes are on the crystal's structure and ground state.", "r²SCAN puts the magnetic metals Cr, Fe and Co too low in energy beside many of their compounds, so one that has been made can seem unstable, most of all where that element is among its competing phases.", "r²SCAN can give a metal moments that are too large, or that the real one lacks, and can choose the wrong order."], "structure": {"cell": {"a": 2.716, "b": 3.761, "c": 5.352}, "sites": [["Fe", "1a", 0, 0, 0], ["Rh", "1d", 0.5, 0.5, 0.244], ["Ir", "1a", 0, 0, 0.5007], ["Ir", "1d", 0.5, 0.5, 0.7509]], "relaxed_in": "r²SCAN", "starting_structure": "a calculated one from the Alexandria database"}, "values": {"plasma_frequency_eV": 4.78, "rms_fermi_velocity_1e5_m_per_s": 3.57, "resistivity_times_mean_free_path_1e-16_ohm_m2": 9.06, "lowest_plasma_frequency_eV": 2.96, "highest_plasma_frequency_eV": 6.53, "resistivity_times_mean_free_path_along_best_axis_1e-16_ohm_m2": 5.56, "resistivity_times_mean_free_path_along_worst_axis_1e-16_ohm_m2": 17.7}, "ground_state": {"method": "r²SCAN", "program": "dft", "energy_above_hull_meV_per_atom": 53, "magnetic_order": "antiferromagnetic"}, "notes_on_the_results": {"notes": ["The plasma frequency is 6.53 eV along a, 4.15 along b and 2.96 along c, with a root mean square of 4.78. On their own k-mesh, these sums have 0.94 states per eV and atom at the Fermi level.", "The resistivity times λ is 5.56 × 10⁻¹⁶ Ω m² along a, 10.5 along b and 17.7 along c, with a harmonic mean of 9.06."]}, "run_times": {"this_property": ["r²SCAN single point with band energies, 23 runs (8 atoms, 792 k-points, spin-polarised): from 33 s (bands at 130 k-points) to 1.7 min (bands at 508 k-points) on 16 vCPUs (Intel Xeon), summing to 24 min.", "BoltzTraP2, band interpolation and Boltzmann transport, 4 runs (8 atoms, 26 bands): from 8 s (130 irreducible k-points) to 34 s (2,145 irreducible k-points) on 4 vCPUs (AMD EPYC), summing to 63 s.", "BoltzTraP2, band interpolation and Boltzmann transport (8 atoms, 26 bands, 5,598 irreducible k-points): 2.0 min on 32 vCPUs (AMD EPYC).", "Together these used 7.6 vCPU-hours."]}}